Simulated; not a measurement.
{"formula": "Cs4Hg3Br10", "space_group": "I4/mmm", "property": "relaxed structure and formation energy", "method": {"name": "r²SCAN+rVV10", "program": "dft"}, "notes": ["A learned potential took the relaxation's first steps, and DFT finished it. No distortion of lower symmetry was looked for, except any that an order of spins or orbitals brings, so the crystal may be unstable against one.", "The values with spin–orbit coupling rest on a further run, with no atom moved. All the others leave it out.", "The hull is built from a list of measured and predicted phases of these elements, in the same method. Most of those were relaxed by a learned potential and then loosely by DFT, which in a few left the potential's cell as it was.", "The states at the Fermi level are averaged over about 0.1 eV.", "A label such as Cs1 counts that element's sites, in the structure's order.", "The formation energy is relative to bcc Cs, solid Hg and solid Br₂.", "Our list of phases has no other structure of this formula, so none was compared."], "values": {"formation_energy_eV_per_atom": -1.281, "energy_above_hull_meV_per_atom": 9, "cohesive_energy_eV_per_atom": 2.47, "band_gap_eV": 0.0, "states_at_fermi_level_per_eV_per_atom": 0.08, "unenhanced_sommerfeld_coefficient_mJ_per_K2_per_mol_of_atoms": 0.2, "density_g_per_cm3": 5.26, "volume_Å3_per_atom": 35.87, "magnetic_order": "none", "formation_energy_with_spin_orbit_eV_per_atom": -1.276, "band_gap_with_spin_orbit_eV": 0.0, "states_at_fermi_level_with_spin_orbit_per_eV_per_atom": 0.1, "dimensions_of_bonding": 3, "is_polar": false, "nearest_neighbours_Å": {"Hg–Br": 2.72, "Cs–Br": 3.58}, "neighbours": {"Cs1": "9 Br (1 at 3.58, 4 at 3.69 and 4 at 3.97 Å)", "Cs2": "12 Br (4 at 3.85, 4 at 3.89 and 4 at 3.93 Å) [CsBr₁₂ cuboctahedron]", "Hg1 and Hg2": "6 Br at 2.72 to 2.86 Å [HgBr₆ octahedron, angles 85 to 95°]", "Br1, Br2 and Br4": "2 Hg at 2.77 to 2.86 Å (170 to 180° apart) and 4 Cs at 3.69 to 3.93 Å", "Br3": "1 Hg at 2.72 Å and 5 Cs (1 at 3.58 and 4 at 3.97 Å)"}, "lowest_mixture_of_other_formulas": [{"formula": "CsHgBr3", "space_group": "C2/c", "share_of_atoms": 0.662, "formation_energy_eV_per_atom": -1.186, "structure_is_from": "the Materials Project"}, {"formula": "Cs7Hg3Br13", "space_group": "I4/mcm", "share_of_atoms": 0.338, "formation_energy_eV_per_atom": -1.494, "structure_is_by_analogy": true}], "energy_above_that_mixture_meV_per_atom": 9}, "structure": {"cell": {"a": 5.558, "c": 39.484}, "sites": [["Cs", "4e", 0, 0, 0.3022], ["Cs", "4e", 0, 0, 0.4325], ["Hg", "2a", 0, 0, 0], ["Hg", "4e", 0, 0, 0.1426], ["Br", "4c", 0, 0.5, 0], ["Br", "4e", 0, 0, 0.0703], ["Br", "4e", 0, 0, 0.2115], ["Br", "8g", 0, 0.5, 0.1363]], "relaxed_in": "r²SCAN+rVV10", "before_relaxation": {"source": "a calculated one from the Alexandria database", "space_group": "I4/mmm", "cell": {"a": 5.705, "c": 40.306}, "sites": [["Cs", "4e", 0, 0, 0.3021], ["Cs", "4e", 0, 0, 0.4322], ["Hg", "2a", 0, 0, 0], ["Hg", "4e", 0, 0, 0.1421], ["Br", "4c", 0, 0.5, 0], ["Br", "4e", 0, 0, 0.0703], ["Br", "4e", 0, 0, 0.2106], ["Br", "8g", 0, 0.5, 0.1371]]}}, "notes_on_the_results": {"notes": ["Through its 6 Br, Hg1 shares corners with 6 Hg (Hg–Br–Hg 180°). Through its 6 Br, Hg2 shares corners with 5 Hg (Hg–Br–Hg 170 to 180°). That count leaves out Cs.", "The relaxed crystal is itself among the listed phases, one from Alexandria.", "No lower state came from starting with parallel spins.", "It has no gap, as the valence and conduction bands overlap, by at least 0.25 eV.", "With spin–orbit coupling it has no gap, as the valence and conduction bands overlap by at least 0.29 eV. Without it there is none, as they overlap by at least 0.25 eV. The two overlaps come from different k-points, so a change in them needn't all be the coupling's."], "on_the_method": {"known_error": "On compounds with a large volume per atom in our tests, it missed measured formation enthalpies by 0.06 eV per atom and volumes by 1.7% on average. Its competing phases and elements may have used any of our builds. Put on one zero, their energies agreed within 0.13 meV per atom in nine of ten, but about one magnetic run in fifty ended in another state."}}, "run_times": {"relaxation_and_ground_state": ["The learned potential PET-MAD, first guess at the structure, which DFT may not use (17 atoms): 20 s on 4 vCPUs (Intel Xeon).", "r²SCAN+rVV10 single point, 2 runs (17 atoms): 21 s (49 k-points, light settings) and 41 s (25 k-points, spin-polarised) on 4 vCPUs (Intel Xeon).", "r²SCAN+rVV10 single point, 2 runs (17 atoms, 49 k-points, spin-polarised, light settings): 7 to 24 s each on 16 vCPUs (Intel Xeon).", "r²SCAN+rVV10 relaxation, 2 runs (17 atoms): 15 s (243 k-points, 2 steps) and 23 s (81 k-points, 7 steps) on 16 vCPUs (Intel Xeon).", "r²SCAN+rVV10 single point with band energies, 4 runs (17 atoms, 81 k-points): from 7 s (bands at 15 k-points) to 37 s (bands at 151 k-points) on 16 vCPUs, summing to 84 s.", "r²SCAN+rVV10 single point with density of states (17 atoms, 49 k-points, 392-point k-mesh for the density of states): 11 s on 16 vCPUs (AMD EPYC).", "r²SCAN+rVV10+SOC single point with density of states (17 atoms, 49 k-points, 392-point k-mesh for the density of states): 91 s on 16 vCPUs (Intel Xeon).", "r²SCAN+rVV10+SOC single point with band energies (17 atoms, 49 k-points, bands at 8 k-points): 25 s on 16 vCPUs (Intel Xeon).", "Together these used 80 vCPU-minutes."]}}